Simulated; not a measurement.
{"formula": "BaAgCmTe3", "space_group": "Cmcm", "property": "band gap", "method": {"name": "HSE06, without phonons or spin–orbit coupling, but for the values that name the coupling", "program": "dft", "known_error": "We have no test on such magnets, and in our tests on four magnetic dioxides of actinides HSE06 missed the measured gap by 0.3 eV on average."}, "notes": ["Whether the gap is direct is judged in the zone of the magnetic cell, which is twice as large as the crystal's primitive cell and folds its bands.", "That is with the moments along c, and is only an estimate, since a magnet's band edges may be other states in the two methods.", "The remaining notes are on the crystal's structure and ground state.", "Nearly all the compounds of Cm from which the hull is built are copies of like elements' compounds, so a missing competing phase is likelier than usual.", "r²SCAN+rVV10 can choose the wrong magnetic order, or give one to a crystal that really has none."], "caution": "The crystal's structure or ground state is in some doubt; see the notes after the results.", "structure": {"cell": {"a": 4.539, "b": 15.009, "c": 11.525}, "sites": [["Ag", "4c", 0, 0.4693, 0.25], ["Ba", "4c", 0, 0.7543, 0.25], ["Cm", "4a", 0, 0, 0], ["Te", "4c", 0, 0.0805, 0.25], ["Te", "8f", 0, 0.3594, 0.0542]], "relaxed_in": "r²SCAN+rVV10", "starting_structure": "a guess, made by putting other elements into another crystal's structure, with its cell estimated from like compounds, by learned potentials and a fit to DFT's volumes"}, "values": {"band_gap_eV": 1.43, "gap_type": "indirect", "least_direct_gap_eV": 1.7, "band_gap_with_spin_orbit_eV": 1.16}, "ground_state": {"method": "r²SCAN+rVV10", "program": "dft", "energy_above_hull_meV_per_atom": 0, "band_gap_eV": 1.16, "band_gap_with_spin_orbit_eV": 0.89, "magnetic_order": "antiferromagnetic"}, "notes_on_the_results": {"notes": ["The gap with spin–orbit coupling is HSE06's, less the 0.27 eV that the coupling takes from the gap in r²SCAN+rVV10 on this structure.", "The remaining notes are on the crystal's structure and ground state.", "The ground state's band edges weren't searched for again with spin–orbit coupling, so its gap with that may be too wide."]}, "run_times": {"this_property": ["HSE06 single point with band energies (24 atoms, 12 k-points, bands at 5 k-points, spin-polarised): 13 min on 32 vCPUs (Intel Xeon).", "PBEsol+U single point (24 atoms, 4 k-points, spin-polarised): 55 s on 4 vCPUs (Intel Xeon).", "HSE06 single point (24 atoms, 12 k-points, spin-polarised): 6.9 min on 32 vCPUs (Intel Xeon).", "Together these used 11 vCPU-hours."]}}